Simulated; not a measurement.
{"formula": "ZnSiP2", "space_group": "I-42d", "property": "refractive index and optical absorption", "method": {"name": "r²SCAN by independent particles, moved to HSE06's gap, without excitons, local fields, phonons or spin–orbit coupling", "program": "dft", "known_error": "In our tests on 54 crystals with direct gaps over 1.2 eV, it missed the refractive index measured below the gap by 3% on average, while Abbe numbers were about a quarter too high, and absorption near the edge was often only half the measured."}, "notes": ["The onsets share the error of HSE06's gap. In our tests on 150 semiconductors to which it gave 1 to 4 eV, HSE06 missed the measured gap by 0.3 eV on average, and was up to about 1 eV too narrow in ionic ones.", "The remaining notes are on the crystal's structure and ground state.", "The gap in r²SCAN is typically 20 to 30% too narrow, by our tests."], "structure": {"cell": {"a": 5.377, "c": 10.466}, "sites": [["Zn", "4a", 0, 0, 0], ["Si", "4b", 0, 0, 0.5], ["P", "8d", 0.2668, 0.25, 0.125]], "relaxed_in": "r²SCAN", "starting_structure": "a calculated one from the Open Quantum Materials Database"}, "values": {"refractive_index_at_long_wavelengths": 3.01, "electronic_permittivity": 9.05, "refractive_index_at_589_nm": 3.29, "refractive_index_at_589_nm_by_polarisation": {"across c": 3.28, "along c": 3.31}, "birefringence_at_long_wavelengths": 0.011, "birefringence_at_589_nm": 0.026, "abbe_number": null, "onset_of_direct_absorption_at_1_per_μm_eV": 2.91, "onset_above_band_gap_eV": 0.93, "onset_of_direct_absorption_at_10_per_μm_eV": 3.46, "direct_absorption_at_589_nm_per_μm": 0, "efficiency_of_an_ideal_solar_cell_0.5_μm_thick_by_direct_absorption_percent": 3.6}, "measured": ["Measured: electronic permittivity 9.68 (along c, 300 K, infrared reflectivity).", "Measured: electronic permittivity 9.4 (in the basal plane).", "Measured: electronic permittivity 9.26 (in the basal plane, 300 K, infrared reflectivity).", "Measured: refractive index 3.31 (at 600 nm, in the basal plane, 300 K).", "Measured: refractive index 3.06 (at 900 nm, in the basal plane, 300 K).", "Measured: size of the birefringence 0.0065 (at 2066 nm, 77 K).", "Measured: size of the birefringence 0.007 (at 2066 nm, 300 K)."], "ground_state": {"method": "r²SCAN", "program": "dft", "energy_above_hull_meV_per_atom": 0, "magnetic_order": "none"}, "notes_on_the_results": {"notes": ["Every transition is moved up by 0.43 eV, which makes the least direct gap 1.98 eV, as in HSE06. That is also its band gap.", "The transition across r²SCAN's least direct gap, at Γ, is forbidden or nearly so: its Kane energy 2|p|²/m is under 0.01 eV. The first transition at that point whose mean Kane energy is 1 eV or more lies 1.61 eV higher.", "Direct absorption that is under 1 per μm, but can still matter in a thick piece, begins at the least direct gap of 1.98 eV.", "The polarisations' onsets lie close together: their spread, from where one reaches 1 per μm to where all do, is 0.06 eV.", "Up to 9 eV, the mean ε₂, smoothed, has a peak of 20 at 4.8 eV.", "The mean index rises by 0.2528 from 656 to 486 nm, for an Abbe number of 9.1, which doesn't count, since the crystal absorbs at or near those wavelengths.", "Sunlight (AM1.5G) offers 14.9 mA/cm² above the band gap of 1.98 eV, of which a film 500 nm thick on a mirror, with no reflection at its front, absorbs 2.4. With only the radiative loss of a perfect absorber with that gap, a film's efficiency would be 3.6%."]}, "run_times": {"this_property": ["HSE06 single point with band energies (8 atoms, 75 k-points, bands at 2 k-points): 15 s on 16 vCPUs (AMD EPYC).", "r²SCAN single point with independent-particle optics, 2 runs (8 atoms, 147 k-points): 5 s (1 k-point for the optics, 14 empty bands) and 33 s (31 empty bands) on 4 vCPUs (AMD EPYC).", "Together these used 6.5 vCPU-minutes."]}}